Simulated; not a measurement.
{"formula": "Ba3NpN4", "space_group": "Pmn2_1", "property": "relaxed structure and formation energy", "method": {"name": "r²SCAN", "program": "dft", "known_error": "On compounds of Pa to Cm in our tests, with or without rVV10, it missed over 50 measured formation enthalpies by 0.07 to 0.08 eV per atom and 147 volumes by 2.2% on average."}, "notes": ["A learned potential took the relaxation's first steps, and DFT finished it. No distortion of lower symmetry was looked for, except any that an order of spins or orbitals brings, so the crystal may be unstable against one.", "The values with spin–orbit coupling rest on a further run, with no atom moved and the spins started along c. All the others leave it out. With Pa to Cm we haven't tested the coupling's effect on the formation energy against measurement, and it can differ much between functionals and between programs.", "The hull is built from a list of measured and predicted phases of these elements, in the same method. Most of those were relaxed by a learned potential and then loosely by DFT, which in a few left the potential's cell as it was.", "In our tests the cohesive energies of Th to Cm missed by up to 1 eV per atom.", "A label such as Ba1 counts that element's sites, in the structure's order.", "The formation energy is relative to bcc Ba, α-Np and N₂ molecules.", "Our list of phases has no other structure of this formula, so none was compared.", "A partly filled 5f shell has several states in r²SCAN, and a calculation can end in one that is up to 0.1 eV per atom above the lowest, with another gap and another ranking of the magnetic orders.", "The moments on neptunium are the spins alone, without the orbital moment, which opposes the spin and is usually as large or larger. The real moments on neptunium, and their order, may be quite different, or they may vanish.", "Neptunium has no stable isotope, so this crystal is radioactive.", "With spin–orbit coupling a gap in r²SCAN is usually too narrow, so it needn't be nearer the real one than the gap without.", "r²SCAN can choose the wrong magnetic order, or give one to a crystal that really has none."], "structure": {"cell": {"a": 10.995, "b": 5.489, "c": 5.462}, "sites": [["Ba", "2a", 0, 0.243, 0], ["Ba", "4b", 0.2498, 0.7459, 0.0008], ["Np", "2a", 0, 0.7292, 0.5187], ["N", "2a", 0, 0.3449, 0.4955], ["N", "2a", 0, 0.7347, 0.9063], ["N", "4b", 0.1804, 0.753, 0.4995]], "relaxed_in": "r²SCAN", "before_relaxation": {"source": "a calculated one from the Alexandria database", "space_group": "Pmn2_1", "cell": {"a": 11.038, "b": 5.569, "c": 5.543}, "sites": [["Ba", "2a", 0, 0.2455, 0], ["Ba", "4b", 0.2498, 0.7469, 0.0033], ["Np", "2a", 0, 0.7264, 0.5225], ["N", "2a", 0, 0.3501, 0.4959], ["N", "2a", 0, 0.7355, 0.9018], ["N", "4b", 0.182, 0.7524, 0.5014]]}}, "values": {"formation_energy_eV_per_atom": -1.01, "energy_above_hull_meV_per_atom": 6, "cohesive_energy_eV_per_atom": 4.71, "band_gap_eV": 0.55, "gap_is_direct": false, "least_direct_gap_eV": 0.66, "density_g_per_cm3": 7.1, "volume_Å3_per_atom": 20.6, "magnetic_order": "antiferromagnetic", "kind_of_order_is_decided_in_this_method": true, "net_moment_μB_per_formula_unit": 0.0, "formation_energy_with_spin_orbit_eV_per_atom": -1.028, "band_gap_with_spin_orbit_eV": 0.4, "dimensions_of_bonding": 3, "is_polar": true, "nearest_neighbours_Å": {"Np–N": 1.99, "Ba–N": 2.75}, "neighbours": {"Ba1": "6 N (4 at 2.75 to 2.84 and 2 at 3.51 Å) [BaN₆ octahedron, uneven bonds, angles 68 to 112°]", "Ba2": "6 N at 2.80 to 2.86 Å", "Np": "4 N (2 at 1.99, 1 at 2.11 and 1 at 2.12 Å) [NpN₄, with angles of 93, 94 and 170°]", "N1": "1 Np at 2.11 Å and 4 Ba (1 at 2.76, 2 at 2.80 and 1 at 2.81 Å)", "N2": "1 Np at 2.12 Å and 4 Ba (1 at 2.75, 2 at 2.80 and 1 at 2.84 Å)", "N3": "1 Np at 1.99 Å and 5 Ba (4 at 2.83 to 2.86 and 1 at 3.51 Å)"}, "shortest_distances_of_other_pairs_Å": {"Ba–Np": 3.75, "Ba–Ba": 3.84}, "lowest_mixture_of_other_formulas": [{"formula": "Ba4NpN5", "space_group": "I4", "share_of_atoms": 0.625, "formation_energy_eV_per_atom": -0.945, "structure_is_from": "Alexandria"}, {"formula": "Ba2NpN3", "space_group": "Cmcm", "share_of_atoms": 0.375, "formation_energy_eV_per_atom": -1.136, "structure_is_by_analogy": true}], "energy_above_that_mixture_meV_per_atom": 6}, "notes_on_the_results": {"notes": ["Through its 6 N, Ba1 shares edges with 8 Ba and 1 Np, and corners with 4 Ba (Ba–N–Ba 157 to 159°) and 4 Np. Through its 6 N, Ba2 shares edges with 8 Ba and 2 Np, and corners with 6 Ba (Ba–N–Ba 149 to 159°) and 2 Np. Through its 4 N, Np shares edges with 5 Ba, and corners with 8 Ba.", "The relaxed crystal is itself among the listed phases, one from Alexandria.", "Its gap is called direct or indirect in the zone of the magnetic cell, which is twice as large as the crystal's primitive cell and folds its bands. r²SCAN puts the filled 5f levels of neptunium too high and the empty ones too low, so the real gap may be much wider than r²SCAN's.", "Spin–orbit coupling changes the gap by at most a third, and on average narrows the direct gaps by under a third of the least one, so the bands are taken not to be inverted by it."]}, "run_times": {"relaxation_and_ground_state": ["The learned potential PET-OMat, first guess at the structure, which DFT may not use (16 atoms): 10 s on 4 vCPUs (AMD EPYC).", "r²SCAN single point, 3 runs (16 atoms): from 24 s (64 k-points, light settings) to 75 s (36 k-points, spin-polarised) on 4 vCPUs (Intel Xeon), summing to 2.4 min.", "r²SCAN single point, 18 runs (spin-polarised): from 22 s (16 atoms, 128 k-points) to 3.5 min (32 atoms, 32 k-points, light settings) on 16 vCPUs, summing to 23 min.", "r²SCAN relaxation (16 atoms, 64 k-points, spin-polarised, 7 steps): 78 s on 16 vCPUs (AMD EPYC).", "r²SCAN single point with band energies, 3 runs (32 atoms, spin-polarised): from 2.5 min (32 k-points, bands at 11 k-points) to 6.8 min (72 k-points, bands at 93 k-points) on 16 vCPUs (Intel Xeon), summing to 12 min.", "r²SCAN+SOC single point with band energies, 2 runs (32 atoms, 32 k-points): 13 min (bands at 11 k-points) and 2.8 h (with a search for the band edges over many further k-points) on 16 vCPUs (Intel Xeon).", "Together these used 58 vCPU-hours."]}}